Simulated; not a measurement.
{"formula": "HfO2", "space_group": "P2_1/c", "property": "each d shell's own U and V, and the gap and moments with them", "method": {"name": "linear response for U and V, starting from the crystal as relaxed in r²SCAN", "program": "dft", "settings": {"element": "Hf"}, "run_in": "PBEsol+U+V", "as_run": ["The DFT code calculated U and V by linear response in PBEsol, without spin and with no atom moved, and repeated that until they were self-consistent."], "by_quantity": ["band gap: PBEsol with its own U and V"], "in_general": "U, the repulsion within a d shell, and V, that with the ligands' p shells, come from their occupations' response to shifted levels, self-consistently in PBEsol, on the ground state's structure and magnetic order. A U belongs to its functional and orbitals, here the 2+ ions'. Gaps missed measured ones by 0.7 eV on average. A 3d oxide's valence top can be falsely O p, as in LiCoO₂. The DFT code calculates the states, their responses and each U and V. Our own scripts take means, gaps and orbitals' shares from its outputs, and the middle of any V that it gives only as a range.", "caveats": ["U and V are calculated, but the orbitals on which they act were chosen here partly for giving gaps nearer to some measured ones, perhaps including this crystal's."]}, "notes": ["The DFT code calculated U and V by linear response in PBEsol, without spin and with no atom moved, and repeated that until they were self-consistent."], "values": {"mean_U_by_linear_response_in_eV": 3.05, "mean_V_to_the_ligands_by_linear_response_in_eV": 0.79, "band_gap_by_PBEsol+U+V_in_eV": 4.8, "largest_moment_of_an_atom_by_PBEsol+U+V_in_μB": 0, "d_share_of_the_valence-band_top_by_PBEsol+U+V_in_%": 1}, "structure": {"cell": {"a": 5.114, "b": 5.181, "c": 5.296, "beta": 99.49}, "sites": [["Hf", "4e", 0.2238, 0.0419, 0.2919], ["O", "4e", 0.0521, 0.7424, 0.5214], ["O", "4e", 0.4302, 0.1665, 0.6558]], "relaxed_in": "r²SCAN", "starting_structure": "a measured one from the Crystallography Open Database"}, "notes_on_the_results": {"notes": ["U: Hf 3.05 eV. V: Hf–O 0.89 eV at 2.04 Å and 0.69 eV at 2.25 Å, with 0.75 to 0.89 eV at lengths between.", "Raising the d levels of one Hf atom drives electrons out of its shell at 0.246 per eV with the potential held, and at 0.148 once the other electrons have responded. U is roughly the difference of those two rates' reciprocals.", "Occupations of the natural d orbitals, out of 1: Hf, 1.92 electrons, 0.25 × 2, 0.19, 0.14 × 2 of each spin.", "Band gap: U and V give 4.80 eV, the same U alone gives 4.57 eV, and plain PBEsol gives 3.98 eV.", "Within 0.3 eV of the k-mesh's band edges, the valence band is 97% O p, and the conduction band 82% Hf d and 6% O p. Here d is counted on the 2+ ions' orbitals."]}, "run_times": {"this_calculation": ["PBEsol+U+V self-consistent Hubbard parameters by DFPT with ground states and bands (12 atoms, 24 k-points, 4-point q-mesh): 92 s on 16 vCPUs (AMD EPYC)."]}}